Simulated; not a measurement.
{"formula": "KAgCl2", "space_group": "Cmcm", "property": "orbital make-up of the electronic states", "method": {"name": "r²SCAN+rVV10, with Löwdin's projections of the states", "program": "our DFT code", "known_error": "In our tests on 61 crystals, our DFT code and VASP agreed within 0.05 eV on a centre and 1 point on a share nine times in ten, but another choice of orbitals often changes a share by 10 to 60% of itself, and typically moves a centre by 0.1 eV, or by 0.3 for an early metal's d and 0.7 for a metal's p."}, "notes": ["Our DFT code projects the states on free atoms' orbitals, made orthogonal by Löwdin's method, and our own script averages over energy, so counts and shares are approximate.", "A shell's centre is the mean energy of the middle 80% of its filled states, over all its element's atoms, and its marks are the means around their 10% and 90% points. Its count includes its share of the bonds, so a formally empty shell has one too.", "Energies are from the valence-band top, and states are counted down to −12 eV, or −17 for K 3p and Cl 3p. A shell may have gaps between its marks, so its centre is a mean and needn't be a level. Weight in a distant band can pull a mark far out, and the centre too.", "The shares of the highest filled and the lowest empty state are means over any states that are degenerate with them. Those within 0.3 eV can differ, since a flatter band nearby can outweigh that state.", "The remaining notes are on the crystal's structure and ground state.", "r²SCAN+rVV10 puts Cu's and Ag's filled d levels too high, so such a compound's gap is typically 1 to 2 eV too narrow, and can close."], "caution": "Some of these results are doubtful; see the notes after them.", "structure": {"cell": {"a": 4.237, "b": 14.187, "c": 7.11}, "sites": [["K", "4c", 0, 0.393, 0.25], ["Ag", "4c", 0, 0.1349, 0.25], ["Cl", "4a", 0, 0, 0], ["Cl", "4c", 0, 0.7323, 0.25]], "relaxed_in": "r²SCAN+rVV10", "starting_structure": "a calculated one, made by putting other elements into a structure from the Materials Project or the Crystallography Open Database and relaxing it with the learned potential PET-OMat"}, "values": {"filled_shells": {"K 3p": {"electrons_per_atom": 6.0, "centre_eV": -12.61, "lower_mark_eV": -12.7, "upper_mark_eV": -12.5}, "Ag 4d": {"electrons_per_atom": 9.9, "centre_eV": -2.08, "lower_mark_eV": -3.8, "upper_mark_eV": -0.7}, "Cl 3p": {"electrons_per_atom": 5.7, "centre_eV": -2.65, "lower_mark_eV": -4.1, "upper_mark_eV": -0.8}}, "shares_within_0.3_eV_of_the_valence_band_top_percent": {"Cl 3p": 50, "Ag 4d": 48, "the rest": 2}, "shares_within_0.3_eV_of_the_conduction_band_bottom_percent": {"Cl 3p": 7, "Ag 4d": 1, "the rest": 92}, "shares_of_the_highest_filled_state_percent": {"Cl 3p": 52, "Ag 4d": 47, "the rest": 1}, "shares_of_the_lowest_empty_state_percent": {"Cl 3p": 4, "Ag 4d": 1, "the rest": 95}}, "ground_state": {"method": "r²SCAN+rVV10", "program": "our DFT code", "energy_above_hull_meV_per_atom": 34, "magnetic_order": "none"}, "notes_on_the_results": {"notes": ["The highest energy at which K 3p holds most of the states is −12.47 eV, and the next band begins 8.00 eV above that.", "The rest of the states lies in shells that aren't named, such as most elements' outer s, or in no orbital, as between the atoms. At the conduction-band bottom it is so large that the named shells are a poor description. Most metals' empty p shells aren't projected on, so their neighbours' counts and shares take in part of that weight.", "The remaining notes are on the crystal's structure and ground state.", "Another structure of this formula, one from Alexandria in space group P2_1/c, lies 18 meV per atom below the crystal."]}, "run_times": {"this_property": ["Our DFT code, r²SCAN+rVV10 single point with density of states (8 atoms, 144 k-points, 1,568-point k-mesh for the density of states): 45 s on 16 vCPUs (Intel Xeon)."]}}